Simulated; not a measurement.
{"material": "amorphous Ni₆₂N₂₃Mo₁₅", "nominal_atomic_percent": {"Mo": 15.0, "N": 23.0, "Ni": 62.0}, "how_its_cells_were_made": "The learned potential PET-MAD-S 1.6 cooled 6 melts of about 100 atoms (starting temperature 2500 to 2800 K) at 55 to 61 K/ps, with its pressure corrected to DFT's, to 45% of their starting temperature, and then to 300 K in a few ps. VASP, in r²SCAN at one k-point, without spin, then relaxed each glass's atoms and volume at 0 K. Springs keep nitrogen atoms from pairing while a cell is hot, so a real melt might lose that nitrogen as gas. So fast a quench leaves more disorder than a real glass has, and the composition may really crystallise or unmix.", "cell": "Number 3 of 6. One cell's values scatter about the glass's.", "atoms_in_the_cell": {"Mo": 15, "N": 22, "Ni": 61}, "structure": {"method": "A learned potential's quench, relaxed in r²SCAN by VASP.", "cubic_cell_side_angstrom": 10.173, "positions_angstrom": {"Mo": [[1.37, 2.8, 2.96], [8.55, 3.32, 10.13], [7.32, 7.33, 7.04], [1.89, 0.09, 4.07], [1.93, 4.3, 10.16], [4.17, 5.72, 0.04], [2.88, 8.36, 8.46], [8.73, 7.93, 9.98], [10.12, 6.01, 1.56], [3.96, 3.69, 4.3], [5.29, 9.49, 7.19], [9.32, 1.33, 4.96], [0.9, 1.29, 8.07], [10.07, 9.32, 2.22], [8.2, 8.85, 4.73]], "N": [[7.81, 3.41, 1.7], [6.65, 8.94, 3.55], [2.09, 2.73, 8.63], [9.67, 1.88, 9.42], [0.29, 7.92, 0.94], [2.91, 1.93, 4.08], [10.06, 4.49, 0.29], [0.89, 4.74, 2.94], [3.69, 8.53, 6.54], [0.06, 2.17, 6.47], [5.25, 1.67, 10.1], [1.76, 5.61, 6.48], [7.17, 9.27, 6.4], [8.06, 6.36, 0.98], [1.91, 2.69, 1.14], [2.88, 9.33, 10.12], [8.74, 6.75, 8.32], [10.09, 9.53, 4.35], [1.24, 9.49, 7.86], [1.28, 0.53, 2.26], [9.61, 2.36, 3.38], [5.21, 1.29, 7.03]], "Ni": [[6.14, 0.69, 1.12], [6.08, 2.72, 4.5], [2.29, 7.31, 5.87], [4.76, 7.01, 6.57], [6.62, 0.61, 3.65], [5.4, 5.28, 8.09], [4.42, 4.1, 1.91], [5.59, 3.48, 9.97], [7.64, 9.23, 1.97], [0.09, 6.29, 6.1], [7.85, 5.92, 5.09], [2.34, 6.1, 8.23], [3.63, 2.2, 0.61], [0.08, 7.87, 7.94], [8.21, 3.61, 3.57], [6.02, 7.35, 4.33], [8.48, 1.48, 2.15], [1.82, 2.21, 5.68], [6.4, 1.4, 8.66], [7.33, 5.81, 9.37], [5.42, 7.5, 8.86], [6.41, 7.41, 0.89], [0.38, 9.37, 6.14], [1.94, 6.91, 0.36], [0.82, 9.26, 9.82], [3.91, 6.18, 4.38], [3.5, 4.85, 6.4], [6.96, 1.0, 6.07], [8.71, 2.03, 7.68], [8.59, 5.12, 7.25], [1.38, 4.03, 7.45], [2.51, 5.45, 2.39], [8.4, 9.68, 7.72], [6.23, 2.72, 2.22], [6.07, 4.98, 3.56], [4.35, 1.34, 2.93], [6.75, 9.29, 9.55], [7.1, 3.7, 8.22], [3.92, 8.89, 4.72], [4.42, 0.08, 9.57], [9.88, 3.81, 5.66], [1.71, 4.92, 4.71], [7.99, 6.85, 2.81], [2.62, 10.07, 6.49], [9.7, 5.56, 3.88], [2.89, 10.0, 1.65], [0.57, 1.38, 0.79], [10.17, 5.63, 9.01], [3.66, 3.85, 8.56], [5.25, 3.09, 6.79], [0.5, 7.69, 4.12], [5.82, 5.12, 5.79], [4.73, 6.53, 2.29], [8.69, 0.41, 10.07], [7.62, 3.43, 5.97], [4.09, 8.12, 0.65], [4.3, 1.23, 5.37], [2.72, 7.87, 2.91], [3.53, 1.63, 7.84], [6.75, 5.0, 1.36], [5.07, 9.02, 2.6]]}}, "density": {"method": "The volume that VASP's r²SCAN gave after the learned potential's quench.", "known_error": "Against 31 measured amorphous metals it was 3% high on average, and its root-mean-square error in a change was 9%.", "g_per_cm3": 8.4}, "resistivity": {"method": "Calculated by the Kubo–Greenwood formula, in r²SCAN without spin, by our plane-wave PAW DFT code, at 500 eV on a shifted 3×3×3 mesh. The formula's delta function is broadened to a half-width of 0.1 eV at 1/e of its height. The conductivity is averaged over the axes. The structure is VASP's relaxed one, with no thermal motion, so the temperature enters only by the Fermi function. Spin–orbit coupling, localisation beyond the cell, and a real sample's impurities, voids and surfaces are left out.", "known_error": "It narrowly missed our bar on 93 measured amorphous metals with under 40% of Mn, Fe and Co. It was about 10% low on average, and the root-mean-square error of the logarithm was 26% (32% among films), against 53% for one constant. By a split made afterwards, the 71 that are based on transition metals give 21% against 28%, with 83% of clearly different pairs in the right order, where our bar is 85%. All ten that measure over 300 µΩ cm came out at 0.4 to 0.7 of that. Only one of the 93 held nitrogen, and none was a boride or phosphide of an early transition metal.", "cautions": ["Some of these results are doubtful; see the notes after them."], "at_300_k_microohm_cm": 163.0, "at_other_broadenings_microohm_cm": {"0.05 eV": 168.0, "0.2 eV": 157.0, "0.4 eV": 153.0}, "notes_on_the_results": {"cautions": ["In this cell, the program found no broadening at which the conductivity is level at 300 K.", "Among the checked alloys that were calculated at 100 to 200 µΩ cm, one constant did as well as this method (22%), so a small difference from another such alloy may not be real."]}}, "density_of_states": {"method": "Our sums over the same levels, in r²SCAN without spin, by our plane-wave PAW DFT code, each broadened by exp(−x²/s²) with s = 0.15 eV, and counting both spins.", "known_error": "It wasn't checked against measurements. A measured Sommerfeld coefficient is larger than the bare one, by the electrons' coupling to vibrations and spins.", "at_the_fermi_level_per_ev_and_atom": 0.83}, "run_times": ["r²SCAN ground state and Kubo–Greenwood sums in our DFT code (98 atoms): 170 s on 16 vCPUs (AMD EPYC)."]}